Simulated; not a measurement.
{"formula": "C11H9Cl2N3O5", "space_group": "P-1", "property": "band gap", "method": {"name": "HSE06, without phonons or spin–orbit coupling, but for the values that name the coupling", "program": "dft", "known_error": ""}, "notes": ["Coordinates of k are in the reciprocal axes of the conventional cell."], "structure": {"cell": {"a": 8.563, "b": 9.128, "c": 9.109, "alpha": 71.13, "beta": 70.46, "gamma": 87.09}, "sites": [["C", "2i", 0.1004, 0.325, 0.3245], ["C", "2i", 0.1416, 0.2079, 0.4626], ["C", "2i", 0.1524, 0.4823, 0.2703], ["C", "2i", 0.1993, 0.753, 0.0918], ["C", "2i", 0.1964, 0.2846, 0.5621], ["C", "2i", 0.2156, 0.1974, 0.7112], ["C", "2i", 0.2371, 0.4427, 0.5016], ["C", "2i", 0.2676, 0.0941, 0.4089], ["C", "2i", 0.2769, 0.2701, 0.7944], ["C", "2i", 0.2944, 0.5151, 0.5889], ["C", "2i", 0.3149, 0.4291, 0.7368], ["H", "2i", 0.0302, 0.1318, 0.5433], ["H", "2i", 0.083, 0.5606, 0.0727], ["H", "2i", 0.1404, 0.803, 0.1894], ["H", "2i", 0.1684, 0.8158, 0.9825], ["H", "2i", 0.1863, 0.0733, 0.7586], ["H", "2i", 0.2285, 0.0393, 0.3356], ["H", "2i", 0.2832, 0.0044, 0.5147], ["H", "2i", 0.3335, 0.7623, 0.0624], ["H", "2i", 0.3611, 0.4858, 0.803], ["O", "2i", 0.0136, 0.6396, 0.8769], ["O", "2i", 0.0207, 0.8726, 0.706], ["O", "2i", 0.2256, 0.5363, 0.354], ["O", "2i", 0.4587, 0.3052, 0.2303], ["O", "2i", 0.4502, 0.9242, 0.7058], ["N", "2i", 0.0194, 0.2696, 0.2441], ["N", "2i", 0.1391, 0.5927, 0.1408], ["N", "2i", 0.4388, 0.1656, 0.303], ["Cl", "2i", 0.3166, 0.1578, 0.9707], ["Cl", "2i", 0.3443, 0.7119, 0.5078]], "relaxed_in": "r²SCAN+rVV10", "starting_structure": "a measured one from the Crystallography Open Database"}, "values": {"band_gap_eV": 3.55, "gap_type": "direct", "valence_top_at": "zone-boundary point k = (0, 0.5, 0.5)", "conduction_bottom_at": "zone-boundary point k = (0, 0.5, 0.5)", "least_direct_gap_eV": 3.55, "band_gap_with_spin_orbit_eV": 3.55}, "ground_state": {"method": "r²SCAN+rVV10", "program": "dft", "energy_above_hull_meV_per_atom": 477, "band_gap_eV": 2.52, "magnetic_order": "none"}, "notes_on_the_results": {"notes": ["Spin–orbit coupling doesn't change the gap in r²SCAN on this structure, and so is taken not to change HSE06's.", "The remaining notes are on the crystal's structure and ground state.", "Its volume ends 7% smaller than in the measured structure from which it began. The calculation leaves out thermal and zero-point expansion."]}, "run_times": {"this_property": ["HSE06 single point with band energies (60 atoms, 18 k-points, bands at 7 k-points): 50 s on 32 vCPUs (Intel Xeon).", "r²SCAN single point, 2 runs (60 atoms): 13 s (18 k-points) and 27 s (64 k-points) on 16 vCPUs (Intel Xeon).", "r²SCAN single point with band energies, 2 runs (60 atoms, 18 k-points): 25 s (bands at 30 k-points) and 80 s (bands at 70 k-points) on 16 vCPUs (Intel Xeon).", "r²SCAN+SOC single point with band energies (60 atoms, 18 k-points, with a search for the band edges over many further k-points): 21 s on 16 vCPUs (AMD EPYC).", "Together these used 71 vCPU-minutes.", "Of these, the runs added for a study of the band edges with spin–orbit coupling (methods run: r²SCAN, r²SCAN+SOC) used 44 vCPU-minutes.", "A calculation may also rest on runs that weren't added for it."]}}